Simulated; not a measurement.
{"formula": "Dy2ReO5", "space_group": "I4/m", "property": "relaxed structure and formation energy", "method": {"name": "r²SCAN", "program": "our DFT code", "known_error": "On compounds of trivalent lanthanides with 4f in the core in our tests, it missed measured volumes by 1.5% and five formation enthalpies by 0.1 eV per atom on average. Its competing phases and elements may have used any of our builds. Put on one zero, their energies agreed within 0.13 meV per atom in nine of ten, but about one magnetic run in fifty ended in another state."}, "notes": ["A learned potential took the relaxation's first steps, and DFT finished it. No distortion of lower symmetry was looked for, except any that an order of spins or orbitals brings, so the crystal may be unstable against one.", "The values with spin–orbit coupling rest on a further run, with no atom moved. All the others leave it out. In our tests on six compounds, our DFT code and VASP differed by 0.01 eV per atom on average in the coupling's effect on the formation energy.", "The hull is built from a list of measured and predicted phases of these elements, in the same method. Most of those were relaxed by a learned potential and then loosely by DFT, which in a few left the potential's cell as it was.", "A label such as O1 counts that element's sites, in the structure's order.", "The formation energy is relative to hcp Dy (taken without spin, though weak 5d moments would lower that metal by about 20 meV per atom in r²SCAN with 4f frozen), hcp Re and O₂ molecules.", "Dy is calculated as trivalent, with its 4f electrons held in the core, so their moment and levels are left out. Its PAW file is pslibrary's, regenerated with an added f projector that was set by agreement with VASP.", "Holding 4f in the core leaves false steps in formation energy from one lanthanide to the next. In our tests against measurement, and relative to La₂O₃, the sesquioxides in plain r²SCAN are bound too weakly by 0.4 eV for each Pr, 0.25 for Nd and 0.1 for Sm, and too strongly by up to 0.1 for Tb to Er and 0.2 for Tm. Gd's and Lu's, with 4f in the valence, are 0.15 and 0.2 too weak on that scale. The steps are smaller in alloys. The energy above the hull mostly cancels these steps. A frozen 4f shell overstates the lanthanides' contraction. In our r²SCAN tests against measured cells, insulators' volumes were typically 2% too large with Pr or Nd and 1 to 2% too small with Dy to Tm, against 0.5% too large with Y, La or Lu.", "The gap in r²SCAN is typically 20 to 30% too narrow, by our tests.", "With spin–orbit coupling a gap in r²SCAN is usually too narrow, so it needn't be nearer the real one than the gap without.", "Its values with spin–orbit coupling are our DFT code's without it, plus the changes that VASP finds in r²SCAN, since our DFT code can't add it with our PAW files that hold 4f electrons in the core."], "structure": {"cell": {"a": 8.558, "c": 5.688}, "sites": [["Dy", "8h", 0.1024, 0.3219, 0], ["Re", "4e", 0, 0, 0.3057], ["O", "4d", 0, 0.5, 0.25], ["O", "16i", 0.0988, 0.8045, 0.2395]], "relaxed_in": "r²SCAN", "before_relaxation": {"source": "a guess, made by putting other elements into another crystal's structure, and relaxing or resizing it with learned potentials", "space_group": "I4/m", "cell": {"a": 8.566, "c": 5.73}, "sites": [["Dy", "8h", 0.1037, 0.3229, 0], ["Re", "4e", 0, 0, 0.3038], ["O", "4d", 0, 0.5, 0.25], ["O", "16i", 0.0991, 0.8033, 0.24]]}}, "values": {"formation_energy_eV_per_atom": -3.105, "energy_above_hull_meV_per_atom": 10, "band_gap_eV": 1.32, "gap_is_direct": false, "least_direct_gap_eV": 1.34, "density_g_per_cm3": 9.43, "volume_Å3_per_atom": 13.02, "magnetic_order_without_4f_moments": "none", "formation_energy_with_spin_orbit_eV_per_atom": -3.085, "band_gap_with_spin_orbit_eV": 1.16, "least_direct_gap_with_spin_orbit_eV": 1.21, "dimensions_of_bonding": 3, "is_polar": false, "nearest_neighbours_Å": {"Re–O": 1.91, "Dy–O": 2.26}, "neighbours": {"Dy": "8 O at 2.26 to 2.48 Å [DyO₈ cube]", "Re": "4 O at 1.91 Å and 1 Re at 2.21 Å [ReO₄, all to one side, with angles of 88 and 157°]", "O1": "4 Dy at 2.26 Å", "O2": "1 Re at 1.91 Å and 3 Dy (1 at 2.38, 1 at 2.45 and 1 at 2.48 Å)"}, "shortest_distances_of_other_pairs_Å": {"Dy–Re": 3.37, "Dy–Dy": 3.52}, "lowest_mixture_of_other_formulas": [{"formula": "Dy5Re2O12", "space_group": "C2/m", "share_of_atoms": 0.95, "formation_energy_eV_per_atom": -3.215, "structure_is_from": "the Materials Project"}, {"formula": "ReO2", "space_group": "Pbcn", "share_of_atoms": 0.037, "formation_energy_eV_per_atom": -1.644, "structure_is_from": "the Materials Project"}, {"formula": "Re", "share_of_atoms": 0.013}], "energy_above_that_mixture_meV_per_atom": 10}, "notes_on_the_results": {"notes": ["Through its 8 O, Dy shares edges with 9 Dy and 2 Re, and corners with 2 Re. Through its 4 O, Re shares edges with 4 Dy, and corners with 4 Dy.", "Another structure of this formula, one built by analogy in space group P4/n, lies 10 meV per atom below the crystal. That structure has a formation energy of −3.115 eV per atom and 12.6 Å³ per atom, and is listed with 32 atoms in its primitive cell. On its own mesh of k-points, that structure's gap is 1.2 eV in r²SCAN.", "The relaxed crystal is itself among the listed phases, one built by analogy with a form of La₂ReO₅.", "No moments survive from a start with parallel spins.", "The band gap is indirect, from a point near k = (0.49, 0.49, 0.44) to Γ. The least direct gap lies at the zone-boundary point k = (0.5, 0.5, 0.5). Here k is in the reciprocal axes of the conventional cell.", "In VASP's r²SCAN, the gap with spin–orbit coupling is 1.16 eV, against 1.32 eV without it. Its band edges weren't searched for again with spin–orbit coupling, so its gap with that may be too wide."]}, "run_times": {"relaxation_and_ground_state": ["The learned potential PET-OMat, first guess at the structure, which DFT may not use (16 atoms): 12 s on 4 vCPUs (AMD EPYC).", "Our DFT code, r²SCAN single point, 2 runs (16 atoms): 5 s (45 k-points, spin-polarised) and 10 s (180 k-points) on 4 vCPUs (AMD EPYC).", "Our DFT code, r²SCAN relaxation (16 atoms, 45 k-points, 6 steps): 9 s on 4 vCPUs (AMD EPYC).", "Our DFT code, r²SCAN single point with band energies, 3 runs (16 atoms, 45 k-points): from 6 s (bands at 43 k-points) to 9 s (bands at 30 k-points) on 4 vCPUs (AMD EPYC), summing to 22 s."]}}